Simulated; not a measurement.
{"formula": "V6PtSn", "space_group": "Pm-3", "property": "Bader charges", "method": {"name": "r²SCAN, with Bader's analysis of the density", "program": "our DFT code", "known_error": "In our tests on over 100 crystals, our DFT code's and VASP's mean charges of an element differed by 0.01 e in the median, and by about 0.3 e at most, in perchlorates, where our DFT code's match a calculation with all the electrons."}, "notes": ["A Bader charge is not an oxidation state: in a salt it's usually smaller, and in an alloy it also counts how the atoms share the space.", "Our own script averages the atoms' charges, and gives any maximum of the density on a bond between two like atoms of a non-metal or metalloid to those atoms.", "Electrons between the atoms, as in an electride, count as an atom's unless the density has a maximum there.", "The values leave out spin–orbit coupling."], "caution": "The crystal's structure or ground state is in some doubt; see the notes after the results.", "structure": {"cell": {"a": 4.888}, "sites": [["V", "6f", 0.2411, 0, 0.5], ["Pt", "1a", 0, 0, 0], ["Sn", "1b", 0.5, 0.5, 0.5]], "relaxed_in": "r²SCAN", "starting_structure": "a calculated one from the Open Quantum Materials Database"}, "values": {"mean_charges_e": {"V": 0.59, "Pt": -2.25, "Sn": -1.29}, "mean_basin_volumes_Å3": {"V": 11.9, "Pt": 23.2, "Sn": 22.1}}, "ground_state": {"method": "r²SCAN", "program": "our DFT code", "energy_above_hull_meV_per_atom": 65, "magnetic_order": "antiferromagnetic"}, "notes_on_the_results": {"notes": ["The remaining notes are on the crystal's structure and ground state.", "DFT often gives a metal weak moments that the real one lacks, so this one's may not be real.", "In its magnetic order, a distortion strains the crystal by up to 0.8% and shifts atoms by up to 0.02 Å, which is averaged out in the structure that is given."]}, "run_times": {"this_property": ["Our DFT code, r²SCAN single point with Bader charges (8 atoms, 686 k-points, spin-polarised): 58 s on 16 vCPUs (AMD EPYC)."]}}